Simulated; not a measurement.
{"material": "amorphous C₇₄H₂₆ at 2.023 g/cm³", "family": "covalent amorphous films", "design": {"base": "C", "second": "H", "second_percent": 26, "third": null, "third_percent": 0, "fourth": null, "fourth_percent": 0, "packing": 70}, "nominal_atomic_percent": {"C": 74.0, "H": 26.0}, "method": "One cell of this glass, which learned potentials quenched from the melt and DFT then relaxed. One cell's values scatter about the glass's. Springs hindered gas molecules from forming while it was hot, and where there is Si they also hinder any O from bonding to C or H. The density is an input. So fast a quench leaves far more dangling bonds than a real film has, and the composition may really crystallise or unmix. VASP then calculated the cells in r²SCAN+rVV10 at one k-point, without spin. A cell counts as relaxed if no force is over 0.15 eV/Å. A learned potential proposes how the ions follow a strain or a field, and directions in which it slides are pinned. That can leave one cell's modulus a fifth too high. The moduli are Voigt's averages, an upper bound. Neighbours are counted within 0.4 Å of the sum of their covalent radii but not across four-membered rings, and their means are over the atoms other than hydrogen. The mean bond length averages each kind of bond's median, and leaves out bonds to hydrogen. The formation energy is from the elements' crystals and molecules, whose runs had their own cutoff and k-meshes, with no correction. The electrons' responses are plain r²SCAN's. The spectrum is of independent electrons on a finer mesh, with the empty bands raised by HSE06's shift. The index is at 633 nm, from ε∞ in a finite field, with that spectrum's dispersion. A defect's absorption can pull a cell's index below √ε∞.", "check_against_measurements": {"summary": "Against measurements on deposited films, at their measured densities, this method's mean error, and its root-mean-square error in a change, were: Young's modulus 15% high and 31% (9 cases, and 4 with no value); index 31% high and 76% (10 cases, and 7 with no value); dielectric constant κ 4% low and 23% (13 cases, and 1 with no value). Over amorphous materials of all sorts, they were 1% high and 2% for 50 bond lengths, and 1% high and 13% for 53 coordination numbers. The index did no better than predicting no change. No formation energy or thermal conductivity was compared.", "properties": {"Young's modulus": {"bar": "missed, with an error in a change of 31%, against a bar of 22% and 143% for predicting no change", "least_change_taken_as_resolved": "37%"}, "dielectric constant κ": {"bar": "missed, with an error in a change of 23%, against a bar of 15% and 40% for predicting no change", "least_change_taken_as_resolved": "27%"}, "mean bond length": {"bar": "missed, with an error in a change of 2.7% among films, against a bar of 2% and 22% for predicting no change", "least_change_taken_as_resolved": "4%"}, "mean coordination number": {"bar": "missed, with an error in a change of 13% (15% among films), against a bar of 10% and 69% for predicting no change", "least_change_taken_as_resolved": "17%"}}, "failed": {"refractive index": "an error in a change of 76%, against a bar of 3.5% and 18% for predicting no change"}}, "atoms_in_the_cell": {"C": 91, "H": 32}, "density_g_per_cm3": 2.023, "youngs_modulus_gpa": 160.855, "mean_coordination": 3.143, "mean_bond_length_angstrom": 1.42, "formation_energy_ev_per_atom": 0.264, "pressure_gpa": 6.767, "bulk_modulus_gpa": 116.267, "shear_modulus_gpa": 63.358, "hse06_gap_between_levels_at_gamma_ev": 0.455, "failures": ["It gave no response to a field. Its gap in r²SCAN is under 0.25 eV, which is too narrow for a finite field."], "structure_from_the_learned_potential": {"cubic_cell_side_angstrom": 9.739, "positions_angstrom": {"C": [[3.229, 2.798, 8.001], [6.06, 0.805, 1.425], [5.676, 2.746, 7.574], [9.12, 0.402, 6.134], [0.972, 8.599, 3.633], [1.805, 4.41, 6.82], [3.411, 0.162, 2.969], [5.963, 7.724, 4.917], [7.694, 6.105, 2.115], [5.375, 6.217, 3.207], [5.288, 2.683, 4.668], [7.642, 2.256, 8.884], [6.004, 2.188, 1.551], [8.51, 3.811, 0.775], [5.884, 8.472, 6.079], [3.197, 3.136, 3.699], [9.421, 0.333, 0.13], [1.352, 7.116, 3.538], [1.563, 6.993, 0.228], [4.654, 8.563, 6.718], [6.233, 6.656, 9.556], [6.78, 0.567, 7.387], [7.823, 4.83, 0.017], [4.772, 6.488, 0.164], [5.022, 4.726, 3.397], [0.931, 2.29, 7.445], [3.779, 6.936, 5.154], [6.004, 1.592, 6.773], [3.944, 2.378, 4.547], [0.253, 7.676, 0.212], [2.676, 8.003, 0.134], [6.807, 6.737, 3.055], [0.384, 1.91, 1.909], [1.721, 9.258, 4.738], [1.972, 3.227, 7.557], [4.934, 6.943, 4.443], [7.485, 0.912, 8.528], [7.009, 9.169, 6.507], [3.358, 1.22, 5.17], [2.948, 5.105, 0.926], [4.294, 5.186, 0.382], [1.463, 6.31, 4.782], [8.813, 1.702, 6.014], [5.917, 1.618, 5.412], [5.825, 3.832, 4.099], [8.544, 5.212, 2.687], [1.737, 5.666, 0.344], [6.456, 4.421, 9.156], [2.265, 0.687, 8.763], [9.147, 4.051, 6.657], [1.189, 0.967, 7.815], [0.451, 9.637, 7.027], [5.163, 8.753, 0.017], [2.814, 0.271, 4.332], [7.61, 6.2, 0.609], [5.055, 2.72, 0.662], [4.09, 7.724, 0.103], [2.744, 4.784, 2.197], [3.623, 7.836, 6.233], [7.809, 4.659, 6.375], [0.629, 9.041, 0.176], [5.12, 0.392, 0.463], [1.494, 8.953, 6.152], [0.384, 5.91, 5.524], [9.03, 4.043, 2.029], [0.528, 4.887, 6.468], [8.574, 2.573, 0.174], [8.214, 8.443, 4.466], [6.358, 8.104, 9.481], [9.483, 2.699, 6.76], [9.212, 8.861, 3.462], [8.214, 9.708, 9.281], [2.926, 5.015, 6.269], [7.743, 8.425, 9.492], [6.318, 5.704, 8.315], [3.318, 1.633, 8.842], [3.715, 4.275, 3.119], [4.419, 1.564, 0.015], [8.586, 7.367, 0.177], [6.638, 3.139, 8.454], [7.425, 5.896, 7.259], [7.114, 7.619, 4.093], [5.183, 4.139, 0.267], [8.146, 9.143, 5.675], [2.021, 9.246, 9.639], [0.063, 3.039, 2.63], [9.48, 1.634, 0.691], [2.722, 5.958, 5.239], [2.322, 8.134, 6.797], [4.376, 3.443, 7.448], [4.197, 4.517, 6.605]], "H": [[4.467, 0.401, 3.04], [1.032, 1.164, 2.336], [8.694, 5.258, 3.752], [5.36, 5.773, 7.818], [8.943, 8.42, 2.502], [8.022, 2.011, 5.35], [4.784, 6.568, 2.352], [4.513, 9.242, 7.542], [2.12, 7.876, 7.824], [8.328, 6.339, 7.681], [8.451, 4.921, 8.864], [0.631, 6.644, 2.868], [5.042, 4.925, 6.085], [1.374, 9.009, 2.707], [0.864, 5.026, 0.332], [1.726, 4.77, 2.554], [2.197, 2.833, 3.461], [3.009, 0.844, 2.221], [0.386, 3.159, 3.657], [6.728, 0.138, 1.947], [6.306, 0.791, 4.834], [3.15, 1.21, 6.227], [3.338, 8.894, 2.572], [9.1, 0.204, 3.344], [6.869, 4.049, 4.225], [0.046, 8.853, 7.672], [9.156, 6.326, 5.295], [6.645, 2.786, 2.165], [7.046, 6.644, 6.58], [7.033, 3.913, 6.397], [2.313, 7.062, 3.031], [7.812, 5.05, 5.361]]}}, "structure_relaxed_by_dft": {"cubic_cell_side_angstrom": 9.739, "positions_angstrom": {"C": [[3.213, 2.809, 8.041], [6.077, 0.787, 1.413], [5.651, 2.732, 7.593], [9.118, 0.393, 6.139], [0.968, 8.632, 3.658], [1.79, 4.427, 6.858], [3.454, 0.132, 3.011], [5.942, 7.736, 4.903], [7.676, 6.098, 2.112], [5.354, 6.23, 3.185], [5.327, 2.702, 4.652], [7.65, 2.249, 8.877], [6.018, 2.186, 1.547], [8.537, 3.813, 0.763], [5.857, 8.493, 6.058], [3.223, 3.134, 3.695], [9.405, 0.31, 0.177], [1.339, 7.137, 3.576], [1.558, 6.976, 0.241], [4.63, 8.592, 6.7], [6.225, 6.646, 9.537], [6.783, 0.555, 7.386], [7.821, 4.824, 0.016], [4.764, 6.475, 0.149], [5.019, 4.743, 3.37], [0.933, 2.283, 7.459], [3.757, 6.938, 5.145], [5.998, 1.6, 6.764], [3.977, 2.388, 4.556], [0.243, 7.652, 0.205], [2.672, 7.992, 0.171], [6.797, 6.74, 3.051], [0.401, 1.914, 1.921], [1.723, 9.273, 4.77], [1.955, 3.246, 7.609], [4.911, 6.955, 4.421], [7.513, 0.906, 8.504], [7.0, 9.168, 6.507], [3.314, 1.264, 5.194], [2.939, 5.098, 0.926], [4.289, 5.163, 0.38], [1.441, 6.325, 4.821], [8.858, 1.696, 5.955], [6.027, 1.69, 5.408], [5.842, 3.848, 4.054], [8.563, 5.227, 2.67], [1.743, 5.644, 0.275], [6.453, 4.407, 9.161], [2.248, 0.688, 8.798], [9.125, 4.037, 6.673], [1.182, 0.964, 7.834], [0.43, 9.626, 7.053], [5.161, 8.735, 0.024], [2.826, 0.289, 4.361], [7.588, 6.193, 0.602], [5.046, 2.708, 0.699], [4.095, 7.709, 0.111], [2.734, 4.834, 2.213], [3.605, 7.836, 6.223], [7.79, 4.642, 6.356], [0.61, 9.01, 0.208], [5.124, 0.381, 0.475], [1.486, 8.964, 6.185], [0.353, 5.918, 5.564], [9.076, 4.068, 2.009], [0.505, 4.899, 6.505], [8.588, 2.567, 0.175], [8.21, 8.445, 4.468], [6.348, 8.096, 9.452], [9.491, 2.695, 6.73], [9.205, 8.885, 3.464], [8.232, 9.693, 9.261], [2.911, 5.018, 6.288], [7.749, 8.408, 9.475], [6.307, 5.687, 8.304], [3.3, 1.633, 8.88], [3.717, 4.286, 3.112], [4.426, 1.558, 0.032], [8.562, 7.349, 0.181], [6.632, 3.13, 8.448], [7.403, 5.883, 7.239], [7.105, 7.615, 4.091], [5.182, 4.128, 0.278], [8.147, 9.128, 5.683], [2.015, 9.225, 9.655], [0.097, 3.062, 2.625], [9.486, 1.623, 0.708], [2.7, 5.954, 5.254], [2.3, 8.102, 6.801], [4.354, 3.435, 7.458], [4.184, 4.506, 6.613]], "H": [[4.51, 0.389, 3.088], [1.053, 1.168, 2.354], [8.717, 5.268, 3.741], [5.345, 5.737, 7.81], [8.956, 8.434, 2.5], [8.119, 2.014, 5.234], [4.763, 6.608, 2.336], [4.489, 9.267, 7.533], [2.048, 7.723, 7.781], [8.314, 6.326, 7.65], [8.452, 4.935, 8.865], [0.607, 6.682, 2.901], [5.03, 4.9, 6.074], [1.385, 9.039, 2.735], [0.906, 4.972, 0.106], [1.719, 4.859, 2.583], [2.213, 2.833, 3.482], [3.061, 0.783, 2.225], [0.428, 3.204, 3.651], [6.759, 0.121, 1.93], [6.496, 0.897, 4.833], [3.04, 1.291, 6.243], [3.394, 8.842, 2.654], [9.086, 0.229, 3.338], [6.894, 4.063, 4.146], [0.019, 8.833, 7.69], [9.119, 6.321, 5.332], [6.698, 2.773, 2.141], [7.017, 6.636, 6.562], [7.015, 3.895, 6.344], [2.305, 7.081, 3.069], [7.821, 5.038, 5.342]]}}, "run_times": ["melt and quenches on learned NEPs in LAMMPS, and an anneal on PET-MAD-S 1.6, 6 runs (123 atoms): 7,255 to 11,205 s each on 4 vCPUs (AMD EPYC).", "r²SCAN+rVV10 relaxation in VASP, 5 runs (123 atoms): 301 to 592 s each on 16 vCPUs (AMD EPYC).", "a step, with no result, 4 runs: 43 to 76 s each on 16 vCPUs (AMD EPYC).", "r²SCAN+rVV10 elastic constants in VASP, 5 runs (123 atoms): 765 to 1,457 s each on 16 vCPUs (AMD EPYC).", "HSE06 levels in VASP, 4 runs (123 atoms): 58 to 527 s each on 16 vCPUs (AMD EPYC).", "r²SCAN optical spectrum in VASP, 4 runs (123 atoms): 314 to 488 s each on 16 vCPUs (AMD EPYC)."]}